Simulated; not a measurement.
{"formula": "Ba2Au3Sn4Bi", "space_group": "P-4m2", "property": "Mössbauer parameters", "of": {"nucleus": "197Au"}, "method": {"name": "r²SCAN", "program": "dft", "known_error": "Those of linear gold(I) were 11 to 38% too small, and those of square-planar gold(III) up to 1.9 mm/s off, most of all where the measured one is near zero."}, "notes": ["Spin–orbit coupling is left out, which can move the gradients at and beside Au, Sn and Bi. In our tests it moved some heavy elements' by next to nothing, and Bi's in Bi₂Se₃ by over half.", "The line was fitted to shifts from −1.47 to +2.45 mm/s, so one outside that range may be further off.", "The remaining notes are on the crystal's structure and ground state.", "r²SCAN puts grey tin, the reference for Sn, about 0.1 eV per atom too far below white tin, the metal (against the real difference in Mehl et al., arXiv:2010.07168). So a metal's formation energy can be about 0.1 eV too high for each Sn atom, as our fit to measured intermetallics also finds, with a wide scatter. That changes its energy above the hull only where elemental Sn is a competing phase."], "caution": "Some of these results are doubtful; see the notes after them.", "values": {"sites": {"Au1": {"isomer_shift_mm_per_s": null, "quadrupole_splitting_mm_per_s": -1.31, "Vzz_1e21_V_per_m2": -12.4, "asymmetry": 0, "Vzz_axis": "along c"}, "Au2": {"isomer_shift_mm_per_s": null, "quadrupole_splitting_mm_per_s": -0.08, "Vzz_1e21_V_per_m2": -0.7, "asymmetry": 0.72, "Vzz_axis": "along c (towards a neighbouring Sn)"}}}, "structure": {"cell": {"a": 5, "c": 11.253}, "sites": [["Ba", "2g", 0, 0.5, 0.2566], ["Au", "1a", 0, 0, 0], ["Au", "2g", 0, 0.5, 0.6163], ["Sn", "1c", 0.5, 0.5, 0.5], ["Sn", "1d", 0, 0, 0.5], ["Sn", "2g", 0, 0.5, 0.8572], ["Bi", "1b", 0.5, 0.5, 0]], "relaxed_in": "r²SCAN", "starting_structure": "a calculated one from the Alexandria database"}, "ground_state": {"method": "r²SCAN", "program": "dft", "energy_above_hull_meV_per_atom": 56, "magnetic_order": "none"}, "notes_on_the_results": {"notes": ["The parameters are for atoms at rest. Velocities are for the γ ray of 77.3 keV. The splitting has the sign of eQVzz, for the ground level's tabulated quadrupole moment Q of +547 mb (Stone, IAEA, INDC(NDS)-0833, 2021). A site's number counts its element's sites in the structure's order.", "At Au1 the isomer shift comes out as +2.99 mm/s.", "At Au2 the isomer shift comes out as +3.07 mm/s.", "At Au2, a coarser mesh of k-points changes the quadrupole splitting by 0.01 mm/s.", "By Löwdin's projections in the DFT code, Au1's d orbitals hold 9.71 electrons, and dxy + dx²−y² − (dxz + dyz)/2 − dz² is +0.01, with z along the axis of Vzz; Au2's d orbitals hold 9.61 electrons, and dxy + dx²−y² − (dxz + dyz)/2 − dz² is −0.01, with z along the axis of Vzz. These counts move charge from anions to cations, so they compare only between sites with like neighbours, and to about 0.03 electron. A positive imbalance makes Vzz more positive, but uneven p orbitals, which aren't counted, often outweigh it.", "The isomer shift is against a source in Pt, from the density at the nucleus by a straight line that is fitted to the measured shifts of 12 sites. It misses those by nearly a fifth of their range, so the shift isn't given as a value."]}, "run_times": {"this_property": ["r²SCAN single point with electric field gradients (10 atoms, 1,440 k-points): 90 s on 4 vCPUs (Intel Xeon).", "r²SCAN single point with electric field gradients on a coarser k-mesh as a check (10 atoms, 648 k-points): 62 s on 4 vCPUs (Intel Xeon).", "r²SCAN single point (10 atoms, 294 k-points): 54 s on 4 vCPUs (AMD EPYC).", "Together these used 14 vCPU-minutes."]}}